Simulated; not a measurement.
{"formula": "MgZnAl2", "space_group": "I-4m2", "property": "Bader charges", "method": {"name": "r²SCAN, with Bader's analysis of the density", "program": "our DFT code", "known_error": "In our tests on over 100 crystals, our DFT code's and VASP's mean charges of an element differed by 0.01 e in the median, and by about 0.3 e at most, in perchlorates, where our DFT code's match a calculation with all the electrons."}, "notes": ["Sites are numbered by element in the order of the structure's list, and are given only where an element's atoms differ by 0.05 e or more.", "A Bader charge is not an oxidation state: in a salt it's usually smaller, and in an alloy it also counts how the atoms share the space.", "Our own script averages the atoms' charges, and gives any maximum of the density on a bond between two like atoms of a non-metal or metalloid to those atoms.", "Electrons between the atoms, as in an electride, count as an atom's unless the density has a maximum there."], "structure": {"cell": {"a": 4.097, "c": 8.063}, "sites": [["Mg", "2a", 0, 0, 0], ["Zn", "2c", 0, 0.5, 0.25], ["Al", "2b", 0, 0, 0.5], ["Al", "2d", 0, 0.5, 0.75]], "relaxed_in": "r²SCAN", "starting_structure": "a calculated one from the Alexandria database"}, "values": {"mean_charges_e": {"Mg": 1.55, "Zn": -0.84, "Al": -0.36}, "charges_of_unlike_sites_e": {"Al1": -0.26, "Al2": -0.45}, "mean_basin_volumes_Å3": {"Mg": 6.0, "Zn": 20.8, "Al": 20.4}}, "ground_state": {"method": "r²SCAN", "program": "our DFT code", "energy_above_hull_meV_per_atom": 90, "magnetic_order": "none"}, "run_times": {"this_property": ["Our DFT code, r²SCAN single point with Bader charges (4 atoms, 3,456 k-points): 38 s on 4 vCPUs (Intel Xeon)."]}}